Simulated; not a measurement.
{"formula": "NaPt3B", "space_group": "P6/mmm", "property": "surface energy and work function", "of": {"face": "(1 0 -1 0)", "terminations": ["Na2Pt2, with B at 1.61 Å beneath it as cut", "B, with 4 Pt at 0.80 Å beneath it as cut"]}, "method": {"name": "r²SCAN on a slab", "program": "dft", "known_error": "In our r²SCAN tests, work functions were 0.2 eV too low on average and up to 0.7 (37 faces of 16 crystals), and five elements' mean surface energies within 21% of measurement; compounds' are untested."}, "notes": ["The surface stress is rough: in our test on one face of a metal, it went from 0.8 to 1.9 N/m with the mesh and the thickness.", "The cut breaks 26.1 Na–Pt (3.09 to 3.12 Å), 13.0 Pt–Pt (2.78 Å) and 6.5 Pt–B (2.15 Å) bonds per nm², for the two new faces together.", "The slab's two sides differ, so its energy and stress are their means, and any pair of numbers is in the order of the terminations.", "The slab is bare and stoichiometric. A learned potential (PET-OMat) chose its cut and starting positions, from which r²SCAN relaxed it, with its middle held. A reconstruction may have been missed, and no other thickness was tried.", "The values leave out spin–orbit coupling."], "caution": "Some of these results are doubtful; see the notes after them.", "structure": {"cell": {"a": 5.56, "c": 5.523}, "sites": [["Na", "1a", 0, 0, 0], ["Na", "1b", 0, 0, 0.5], ["Pt", "6i", 0.5, 0, 0.2577], ["B", "2c", "1/3", "2/3", 0]], "relaxed_in": "r²SCAN", "starting_structure": "a calculated one from the Materials Project", "slab": {"atoms": 30, "thickness_A": 14.4, "surface_cell": {"a": 5.52, "b": 5.56, "gamma": 90.0}}}, "values": {"mean_surface_energy_J_per_m2": 1.55, "work_function_eV": [4.07, 5.48], "mean_tensile_surface_stress_averaged_over_directions_N_per_m": 0.9, "outer_atoms_move_out_from_slab_middle_A": [{"Pt": -0.01, "Na": -0.03}, {"B": -0.42}]}, "ground_state": {"method": "r²SCAN", "program": "dft", "energy_above_hull_meV_per_atom": 0, "magnetic_order": "none"}, "notes_on_the_results": {"notes": ["The final run, on a finer mesh than the relaxation's, leaves forces of up to 0.11 eV/Å, so the moves are rough.", "The remaining notes are on the crystal's structure and ground state.", "Learned potentials relaxed some other structures of this formula and put them higher, and DFT didn't calculate them, so one may still be lower."]}, "run_times": {"this_property": ["The learned potential PET-OMat, first guess at the structure, which DFT may not use (10 atoms): 8 s on 4 vCPUs (AMD EPYC).", "The learned potential PET-OMat, screening and relaxations of candidate slabs, 3 runs (at most 112 atoms): from 56 s (1 face) to 4.1 min (12 faces) on 16 vCPUs (AMD EPYC), summing to 6.8 min.", "r²SCAN relaxation in a fixed cell, 5 runs (cell with vacuum): from 20 s (30 atoms, 49 k-points, 5 steps) to 1.9 min (60 atoms, 20 k-points, 5 steps) on 16 vCPUs (AMD EPYC), summing to 4.8 min.", "r²SCAN single point, 8 runs: from 22 s (30 atoms, 100 k-points, cell with vacuum) to 1.8 min (60 atoms, 35 k-points, cell with vacuum) on 16 vCPUs (AMD EPYC), summing to 7.4 min.", "r²SCAN single point, 2 runs (10 atoms): 25 s (1,200 k-points) and 99 s (1,400 k-points) on 4 vCPUs (AMD EPYC).", "Together these used 5.2 vCPU-hours.", "These runs were for 5 cuts of its faces together."]}}